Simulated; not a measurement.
{"property": "capture of carriers at a defect's level", "host": "In₀.₅Ga₀.₅As, with In and Ga in alternate (001) planes (the real alloy is mostly random)", "formula": "InGaAs2", "space_group": "P-4m2", "defect": "Nb on a site of Ga", "symbol": "Nb_Ga", "level": "(+1/0)", "series": ["Capture at the levels of Nb_Ga in In₀.₅Ga₀.₅As, with In and Ga in alternate (001) planes (the real alloy is mostly random)", "Capture at the (+1/0) level of Nb_Ga in In₀.₅Ga₀.₅As, with In and Ga in alternate (001) planes (the real alloy is mostly random), alone and with a neighbouring defect", "Capture at the (+1/0) level of defects on a site of Ga in In₀.₅Ga₀.₅As, with In and Ga in alternate (001) planes (the real alloy is mostly random)", "Capture at the (+1/0) level of Nb on a cation's site, in several hosts"], "method": "Every value is calculated by DFT, and not measured, in our plane-wave PAW DFT code. Each is under its method's name: the screened hybrid HSE06; DD-r²SCAN, which is r²SCAN with a share of 1/ε∞ = 0.086 of unscreened exact exchange; the middle-range hybrid HISS; or plain r²SCAN, whose gap is too narrow. The cell has 216 sites, on r²SCAN's lattice, with one mean-value k-point and smooth cutoffs centred on 300 eV (HSE06 and HISS) and 360 eV (DD-r²SCAN and r²SCAN). The defect's runs and the band edges take large frozen cores for As. Each charge's start came from a search of many sites, shapes and spins in r²SCAN and HSE06. HSE06 relaxed those starts. To find two states that a downhill path joins, one charge's structure is then given the other charge and relaxed. Each method relaxed both states at those spins, and followed each along the line through the minima, with closed shells kept unpolarised. Lower electronic states were searched for at both minima's structures, and not at the other points. The points take a looser SCF tolerance than the default, which moved a test's energy by under 0.2 meV. Where the carrier leaves its orbital on the defect, the difference of the two curves is extended as a straight line. Levels have Kumagai and Oba's correction (Phys. Rev. B 89, 195205), and count from that method's own band edges. The ions beyond the cell are added, as a second vibration that a point charge displaces, to the relaxation energies, Huang–Rhys factors, light, barriers and cross-sections. Cross-sections follow Alkauskas, Yan and Van de Walle (Phys. Rev. B 90, 075202), on each method's anharmonic curves. All take HSE06's electron–phonon coupling with the bands within 26 meV of the edge, uncorrected for the cell's charge, and a point charge's Sommerfeld factor at HSE06's harmonic mean mass. That analysis is by our own code. There is no spin–orbit coupling, dispersion term, vibrational entropy or narrowing of the gap by vibrations.", "lab_check": {"result": "This kind missed most of the marks that were set before it was compared with measurements. Only its levels passed. The figures are HSE06's, mostly for Si, Ge and GaN, and no gate oxide or silicon nitride was checked.", "levels": "Passed in HSE06 and DD-r²SCAN, and missed in the other two. 55 of 57 were found, and missed by 0.13 eV on average (10% of the gap), and by up to 0.67. DD-r²SCAN's missed by 0.13, HISS's by 0.18 and r²SCAN's by 0.28. Differences within a host missed by 0.14 eV, which is 90% of their mean size, though those over 0.2 eV had the right sign in 93% of pairs. The only three in oxides (Ga₂O₃ and ZnO) were all about 0.4 eV too shallow (34 to 71% of their depth). HSE06's gaps of GaN and AlN are 8% too narrow, and the other hybrids' 5 to 16% too wide. Oxides' gaps may be further off.", "relaxation_energies": "Missed. 20 were too large by 0.17 eV on average (53% of the measured mean), as an offset and not a factor, and the other hybrids' were larger still. In GaN about 0.07 eV of that comes from how the measured ones are defined. Changes within a host were good to 28%, and those over 0.1 eV had the right sign in 96% of pairs. Ten phonon energies were 37% too low, largely as they leave out the ions beyond the cell.", "light": "Missed. All 16 energies were too low, by 0.45 eV on average (17%; DD-r²SCAN's missed by 12% and HISS's by 11%) and by up to 1.3 in ZnO, though changes over 0.2 eV within a host all had the right sign. Ten widths in GaN were within 11% on average, but their order was unreliable.", "cross_sections": "Missed badly. 30 of 44 got a value. The 16 that release under three times their relaxation energy were off by a median factor of 10, and by up to 10⁵. The other 14 were off by a median factor of about 6,000, and by up to 10¹⁰ or more, nearly all too low, as were all 7 at attractive centres.", "barriers": "Missed. The cross-sections' own had a value for only 11, which missed by 0.02 eV on average, or as much as their size. Of the 16 classical barriers on the curves, 8 were under 0.1 eV, and the rest were 0.12 to 2.3 eV. So a high barrier or a small cross-section here doesn't show that the real capture is slow."}, "known_error": "A random sample, of 69 levels of 25 defects, was repeated in HSE06 in a cell about twice as large, at one k-point. In gaps over 2 eV the levels moved by 0.3% of the gap on average, the relaxation energies by 1.5% of their mean and the barriers by 5% of theirs. In narrower gaps those were 1.3%, 7% and 27%, the last mostly in a few cases. Cross-sections typically moved under twofold, but at worst by over 10⁵ (in Ge). By the later, fuller set of those repeats, about one in nine distances between the minima, and one in seven Huang–Rhys factors, moved by 10% or more. Searching 26 crossings in all coordinates changed their barriers by about 20% of their mean, and lowered 5 by over 0.1 eV. In a small cell, VASP's HSE06 repeated 172 sums of the two relaxation energies to 0.3% of their mean in the wider gaps, and to 0.5% in the narrower. In one more it ended in another electronic state, and was 55% higher. A barrier that rests on an extended curve is rough. Searching 47 defects again, with three times the random moves, found a state that was over 0.1 eV lower at 5 of their 154 stable charges (3%), all in oxides.", "definitions": "Q is the mass-weighted distance along the straight line from the higher charge's minimum (x = 0) to the lower's (x = 1). A charge's relaxation energy is its energy at the other's structure above its own minimum. Its phonon energy is from the cell's curvature along Q about that minimum, and its Huang–Rhys factor counts the phonons in its relaxation. A barrier on the curves is the least classical energy at which the two states meet, with the carrier at its band's edge. Tunnelling or a crossing off the line can make a real activation energy far lower, and a repulsive centre's field adds to it. Marcus's is (released − λ)²/4λ, for the mean relaxation energy λ, where the two are within twofold. A capture is inverted if it releases more than the final charge's relaxation energy. Light's energies are vertical ones, between the level and that band's edge. They're given where they lie in the gap and both charges keep the carrier on the defect, and don't show that it glows. A width is at half height, for a Gaussian. It takes one vibration along the line for all those in the cell, and so is narrower than they would give wherever soft and stiff ones both take part. A cross-section is for direct capture by many phonons alone, into one final structure, and is the coefficient over √(3kT/m), with the density-of-states mass. It leaves out capture through excited or hydrogen-like states, other vibrations, Auger capture and light, so a real one can be far larger. The carrier is taken to be in its band, though many oxides trap holes by themselves. A host's atom between the sites, with an empty site beside it, has sometimes just swung aside by about 1 Å, with its bonds whole. A small v is a vacancy.", "notes_with_values_in_HSE06_unless_they_name_another_method": ["Some of these results are doubtful; see the notes after them."], "band_gap_eV": {"HSE06": 0.63, "DD-r²SCAN": 0.65, "HISS": 0.95, "r²SCAN": 0.3}, "level_above_valence_band_eV": {"HSE06": 0.39, "DD-r²SCAN": 0.39, "HISS": 0.35, "r²SCAN": 0.29}, "distance_between_the_minima_u½Å": {"HSE06": 1.43, "DD-r²SCAN": 1.4, "HISS": 1.52, "r²SCAN": 1.33}, "longest_move_of_an_atom_Å": {"HSE06": 0.05, "DD-r²SCAN": 0.05, "HISS": 0.06, "r²SCAN": 0.05}, "part_of_each_relaxation_energy_from_ions_beyond_the_cell_eV": 0.02, "states": [{"charge": 1, "net_spin_μB": 1, "structure_in_HSE06": "One Nb lies on a 4-fold site of Ga, with 4 As at 2.52 Å.", "relaxation_energy_eV": {"HSE06": 0.12, "DD-r²SCAN": 0.12, "HISS": 0.14, "r²SCAN": 0.1}, "phonon_energy_meV": {"HSE06": 20, "DD-r²SCAN": 20, "HISS": 21, "r²SCAN": 20}, "Huang_Rhys_factor": {"HSE06": 5.5, "DD-r²SCAN": 5.4, "HISS": 6.4, "r²SCAN": 4.8}}, {"charge": 0, "net_spin_μB": 2, "structure_in_HSE06": "One Nb lies on a 4-fold site of Ga, with 4 As at 2.56 Å.", "relaxation_energy_eV": {"HSE06": 0.12, "DD-r²SCAN": 0.11, "HISS": 0.14, "r²SCAN": 0.1}, "phonon_energy_meV": {"HSE06": 20, "DD-r²SCAN": 20, "HISS": 21, "r²SCAN": 20}, "Huang_Rhys_factor": {"HSE06": 5.5, "DD-r²SCAN": 5.3, "HISS": 6.5, "r²SCAN": 4.7}}], "electron_capture": {"reaction": "Nb_Ga(+1) + e⁻ → Nb_Ga(0)", "centre": "attractive", "energy_released_eV": {"HSE06": 0.24, "DD-r²SCAN": 0.26, "HISS": 0.6, "r²SCAN": 0.01}, "barrier_on_the_curves_eV": {"HSE06": 0.03, "DD-r²SCAN": 0.05, "HISS": 0.38, "r²SCAN": 0.02}, "Marcus's_barrier_eV": {"HSE06": 0.03, "DD-r²SCAN": 0.04, "HISS": 0.36, "r²SCAN": 0.02}, "emitted_light_eV": {"HSE06": 0.12, "DD-r²SCAN": 0.14, "HISS": 0.45}, "its_width_at_0_K_eV": {"HISS": 0.13}, "absorbed_light_that_frees_the_carrier_eV": {"HSE06": 0.36, "DD-r²SCAN": 0.37, "HISS": 0.74, "r²SCAN": 0.11}, "doubts_on_the_cross_section": "The coupling along the line is very weak, as it is where symmetry forbids it, so other vibrations, or a band just past the edge, may carry the capture. An attractive centre often captures much faster through its hydrogen-like states.", "direct_multiphonon_cross_section_at_300_K_cm²": {"HSE06": 7.9e-22, "DD-r²SCAN": 5.4e-22, "HISS": "under 1e-24", "r²SCAN": 1.8e-22}, "in_HSE06": {"coupling_eV_per_u½Å": 0.0, "coupling_taken_at": "Nb_Ga(0)", "Sommerfeld_factor_at_300_K": 2.6, "coefficient_at_300_K_cm³_per_s": 4.8e-14, "cross_section_cm²": {"150 K": 9.1e-22, "450 K": 6.7e-22}, "its_activation_energy_near_300_K_eV": -0.01}}, "hole_capture": {"reaction": "Nb_Ga(0) + h⁺ → Nb_Ga(+1)", "centre": "neutral", "energy_released_eV": {"HSE06": 0.39, "DD-r²SCAN": 0.39, "HISS": 0.35, "r²SCAN": 0.29}, "barrier_on_the_curves_eV": {"HSE06": 0.16, "DD-r²SCAN": 0.17, "HISS": 0.07, "r²SCAN": 0.09}, "Marcus's_barrier_eV": {"HSE06": 0.16, "DD-r²SCAN": 0.17, "HISS": 0.07, "r²SCAN": 0.09}, "emitted_light_eV": {"HSE06": 0.27, "DD-r²SCAN": 0.28, "HISS": 0.21, "r²SCAN": 0.19}, "its_width_at_0_K_eV": {"HSE06": 0.12, "DD-r²SCAN": 0.12, "HISS": 0.13, "r²SCAN": 0.11}, "absorbed_light_that_frees_the_carrier_eV": {"HSE06": 0.51, "DD-r²SCAN": 0.51, "HISS": 0.49}, "doubts_on_the_cross_section": "In HSE06 the capture releases over three times its relaxation energy, where one vibration gives far too little, and other routes usually take over. The coupling along the line is very weak, as it is where symmetry forbids it, so other vibrations, or a band just past the edge, may carry the capture. With the coupling at Nb_Ga(0) instead, HSE06 gives 3.6e-21 cm².", "direct_multiphonon_cross_section_at_300_K_cm²": {"HSE06": 4.7e-20, "DD-r²SCAN": 3.4e-20, "HISS": 4e-19, "r²SCAN": 2.8e-19}, "its_range_among_the_hybrids_in_decades": 1.1, "in_HSE06": {"coupling_eV_per_u½Å": 0.0002, "coupling_taken_at": "Nb_Ga(+1)", "Sommerfeld_factor_at_300_K": 1.0, "coefficient_at_300_K_cm³_per_s": 8.3e-13, "cross_section_cm²": {"150 K": 8.3e-21, "450 K": 1.3e-19}, "its_activation_energy_near_300_K_eV": 0.07}}, "agreement_between_methods": {"the_level_lies": {"in the gap's upper half": "HSE06, DD-r²SCAN and r²SCAN", "in the gap's lower half": "HISS"}, "the_lower_barrier_on_the_curves_is": {"the electron's": "HSE06, DD-r²SCAN and r²SCAN", "the hole's": "HISS"}, "the_electron's_capture_is": {"inverted": "HSE06, DD-r²SCAN and HISS", "not inverted": "r²SCAN"}, "the_hole's_capture_is": {"inverted": "HSE06, DD-r²SCAN, HISS and r²SCAN"}, "range_of_λ_among_the_hybrids_as_percent_of_its_mean": 22}, "atoms_in_HSE06": {"orbital_that_takes_the_carrier": "By Löwdin's projections at x = 0.5 and one k-point, which can make like atoms differ, it has 65% on Nb1 (mostly d), and 3% on the half of the atoms that is furthest from the defect.", "bonds_and_near_distances_that_change_most_Å_from_+1_to_0": ["In6–As1 2.665 → 2.621", "As1–In5 2.665 → 2.621", "In2–As3 2.663 → 2.621", "In1–As4 2.663 → 2.621", "As2–In3 2.662 → 2.620", "As2–In4 2.662 → 2.620"], "columns": "atom | place at x = 0, in Å from the defect's middle | move to x = 1, in Å | moments at x = 0 and 1, in μB | Bader charges likewise", "nearest_atoms": ["Nb1 | 0.00 0.00 0.00 | 0.00 0.00 0.00 | 0.87 1.57 | 1.37 1.25", "As1 | 0.00 2.13 1.35 | 0.00 0.02 0.05 | 0.01 0.03 | -0.94 -0.94", "As2 | 0.00 -2.13 1.36 | 0.00 -0.02 0.04 | 0.01 0.03 | -0.94 -0.93", "As3 | 2.14 0.02 -1.34 | 0.02 0.00 -0.04 | 0.01 0.03 | -0.93 -0.93", "As4 | -2.14 0.02 -1.34 | -0.02 0.00 -0.04 | 0.01 0.03 | -0.93 -0.93", "In1 | -2.08 -2.09 -2.97 | -0.01 0.01 0.01 | 0.00 0.02 | 0.84 0.83", "In2 | 2.08 -2.09 -2.97 | 0.01 0.01 0.01 | 0.00 0.02 | 0.84 0.83", "In3 | -2.10 -2.06 2.99 | 0.01 -0.01 -0.01 | 0.00 0.02 | 0.83 0.83", "In4 | 2.10 -2.06 2.99 | -0.01 -0.01 -0.01 | 0.00 0.02 | 0.83 0.83", "In5 | -2.10 2.09 2.98 | 0.01 0.01 -0.01 | 0.00 0.02 | 0.84 0.83", "In6 | 2.10 2.09 2.98 | -0.01 0.01 -0.01 | 0.00 0.02 | 0.84 0.83"]}, "curves_in_HSE06": {"columns": "x | Q in u½Å | the cell's energy in eV above its own minimum, of Nb_Ga(+1) | of Nb_Ga(0). Brackets mark a point that the curve leaves out, as one charge's electrons are changing their state there or before it, and a dash one that wasn't obtained.", "points": ["-5.14 | -7.33 | 2.600 | (3.468)", "-3.76 | -5.37 | 1.399 | 2.175", "-2.45 | -3.50 | 0.598 | 1.160", "-1.18 | -1.68 | 0.139 | 0.468", "0.00 | 0.00 | 0.000 | 0.100", "0.25 | 0.36 | 0.006 | 0.057", "0.50 | 0.71 | 0.025 | 0.025", "0.75 | 1.07 | 0.057 | 0.006", "1.00 | 1.43 | 0.101 | 0.000", "2.18 | 3.10 | 0.484 | 0.143", "3.40 | 4.85 | 1.195 | 0.607", "4.62 | 6.59 | (1.956) | 1.409", "5.87 | 8.38 | – | 2.610"]}, "host_crystal": {"primitive_cell_Å": ["4.1530 0.0000 0.0000", "0.0000 4.1530 0.0000", "0.0000 0.0000 5.9224"], "supercell_matrix": [[3, -3, 0], [3, 3, 0], [0, 0, 3]], "nearest_image_Å": 17.6, "means_over_directions_in_HSE06": {"optical_permittivity": 11.64, "static_permittivity": 14.2, "mean_longitudinal_optical_phonon_meV": 32}, "masses_of_one_band_and_valley_in_HSE06": {"electron": {"density_of_states": 0.037, "harmonic_mean": 0.037}, "hole": {"density_of_states": 0.45, "harmonic_mean": 0.088}}}, "notes_on_the_results": {"notes_with_values_in_HSE06_unless_they_name_another_method": ["In this host bonds that should be equal can come out slightly unequal. "]}, "run_times": ["HSE06 relaxation and search for lower electronic states in our DFT code, 3 runs (216 atoms): 41 to 51 s each on one H100.", "HSE06 in our DFT code: both charges' relaxations, the points of both curves, and the searches for lower electronic states (216 atoms): 428 s on one H100.", "HSE06 relaxation of the perfect supercell, and band edges in the primitive cell, in our DFT code (216 atoms): 19 s on one H200.", "HSE06 electron–phonon couplings with the band edges in our DFT code (216 atoms): 272 s on one H100.", "DD-r²SCAN in our DFT code: both charges' relaxations, the points of both curves, and the searches for lower electronic states (216 atoms): 470 s on one H100.", "DD-r²SCAN relaxation of the perfect supercell, and band edges in the primitive cell, in our DFT code (216 atoms): 24 s on one H200.", "HISS in our DFT code: both charges' relaxations, the points of both curves, and the searches for lower electronic states (216 atoms): 425 s on one H100.", "HISS relaxation of the perfect supercell, and band edges in the primitive cell, in our DFT code (216 atoms): 28 s on one H200.", "r²SCAN in our DFT code: both charges' relaxations, the points of both curves, and the searches for lower electronic states (216 atoms): 3,233 s on 32 vCPUs (Intel Xeon).", "r²SCAN relaxation of the perfect supercell, and band edges in the primitive cell, in our DFT code (216 atoms): 65 s on 32 vCPUs (AMD EPYC)."]}